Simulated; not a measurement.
{"formula": "Y2Ti2O7", "space_group": "Fd-3m", "property": "barrier to an ion's migration", "of": {"ion": "O", "charge": -2, "mechanism": "vacancy", "path": "the easiest"}, "method": {"name": "r²SCAN in a supercell, on paths from nudged elastic bands in the learned potential PET-MAD", "program": "The DFT code, with UPET 0.3.1 and ASE 3.30 for the paths", "known_error": "For doubly charged ions in crystals without moments we have compared only four barriers with measurements, which plain r²SCAN missed by 0.1 to 0.3 eV, three of them too low."}, "notes": ["The barrier is the least energy, above the lowest form of one isolated vacancy, at which the hops that were found join into an endless path. The energy to make the vacancy, its binding to other defects, and zero-point motion are left out.", "The supercell has 88 atoms and repeats every 10.1 Å, with the crystal's lattice held. The vacancy is made by removing O²⁻, against a uniform background charge, so no polaron goes with it.", "The potential's own values, the hops' lengths and the size corrections come from structures that the learned potential PET-MAD relaxed and DFT didn't. The potential was trained on r²SCAN, and has no notion of charge.", "Each energy has its own size correction, for the strain between the defect and its periodic copies, which the potential finds in a cell of 176 atoms. By a sum over point charges, the charge's interaction with its copies makes the barrier too high by about 1.0 eV divided by the static permittivity, which wasn't calculated.", "An element's sites are numbered in the order in which the structure lists them.", "Fixed settings of the search for hops, unless a run says otherwise: BFGS relaxes the defect's forms to 0.015 eV/Å or for 150 steps, whichever comes first. A band starts with 5 to 9 images between its ends, and has springs of 1 eV/Å² and the improved tangent. FIRE moves it to 0.3 eV/Å or for 25 steps, and then, with its top image climbing and looser limits for the others, to 0.04 eV/Å or for 80 steps. A band that passes a resting place is split there. A top image that hasn't settled is then moved on its own, by BFGS. A hop is given up if its ends relax to other places, if over 0.12 eV/Å is left on its top image, or if an atom jumps over 2.2 Å between images. In a larger cell BFGS relaxes each form and saddle to 0.01 eV/Å or for 110 steps, with a saddle kept from moving along its band. Any band still running 120 minutes into the search is stopped, and so is any relaxation at 180 minutes.", "Fixed settings of DFT's correction of a hop: it takes up to 10 quasi-Newton steps, which start from the potential's force constants and move no atom over 0.2 Å. They end once the next is predicted to change the energy by under 0.02 eV, or 0.06 after the last that is allowed, and that change is added. A saddle whose first forces reach 0.15 eV/Å (rms) is also tested by a step off it, if any step is left.", "The remaining notes are on the crystal's structure and ground state.", "A real form can lie above another if it is made at high pressure or temperature. DFT can also misrank two forms, as r²SCAN puts rutile above anatase, and hcp Co above bcc.", "In a wide-gap oxide of Ti, V, Nb, Ta, Mo or W, the gap in r²SCAN is typically 0 to 15% below the measured edge of absorption, by our tests."], "caution": "Some of these results are doubtful; see the notes after them.", "values": {"barrier_eV": 0.31, "path_crosses_the_crystal": "in all three directions", "hops_calculated_in_DFT": [{"between": "the split form on O2/O2 and the split form on O2/O2", "atoms_move_by_Å": [2.61, 1.67, 1.57], "saddle_above_the_lowest_form_eV": 0.31}, {"between": "the split form on O2/O2 and O2", "atoms_move_by_Å": [2.61, 1.57], "saddle_above_the_lowest_form_eV": 0.31}], "energy_above_the_lowest_form_eV": {"the split form on O2/O2": 0.0, "O2": 0.07}, "neighbours_of_the_ion_that_moves_farthest": {"at_the_limiting_saddle": "1 Ti at 1.77 Å and 1 Y at 2.15 Å", "nearest_other_atom_there": "O at 2.55 Å", "nearest_Ti_there_had_they_not_moved": "1.67 Å", "nearest_Ti_when_it_is_on_its_lattice_site": "2 at 1.96 Å"}, "size_correction_in_the_barrier_eV": -0.02, "by_the_learned_potential_alone": {"barrier_eV": 0.34, "energies_along_the_limiting_hop_without_size_correction_eV": [0.02, 0.12, 0.18, 0.22, 0.36, 0.06, 0.01], "limiting_hop_bows_by_Å": 0.2}}, "structure": {"origin_choice": 2, "cell": {"a": 10.095}, "sites": [["Y", "16c", 0, 0, 0], ["Ti", "16d", 0.5, 0.5, 0.5], ["O", "8a", 0.125, 0.125, 0.125], ["O", "48f", 0.4204, 0.125, 0.125]], "relaxed_in": "r²SCAN", "starting_structure": "a measured one from the Crystallography Open Database"}, "ground_state": {"method": "r²SCAN", "program": "dft", "energy_above_hull_meV_per_atom": 9, "magnetic_order": "none"}, "notes_on_the_results": {"notes": ["As the potential relaxes it, without DFT, the vacancy is split, with one O between two empty sites, O2 and O2, that lie 2.92 Å apart (that O has 3 Ti at 1.87 to 2.13 Å and 5 O at 2.41 to 2.78 Å). It is 0.07 eV higher at O2 and 3.57 eV higher at O1.", "The path that was followed crosses the crystal in the (−1 1 1) plane. With other hops, which only the potential followed here and puts no higher than the limiting one, a path crosses the crystal in all three directions.", "On the potential's vacancy and saddle, r²SCAN found forces of 0.10 eV/Å (rms). Relaxing them in r²SCAN moved atoms by up to 0.09 Å. That took 1 step for the vacancy and 1 step for the saddle.", "Joining hops into one network in all three directions takes 0.31 eV, by a calculation that rests partly on structures which only the potential relaxed.", "In the supercell the potential has 0.36 eV for the saddle that limits its own easiest path, and on the same structures, with no atom moved, a second potential, PET-OMat, has 0.34 eV.", "The search follows a limited number of forms and hops, and can miss a lower path. Of 25 candidate hops, 12 were followed to a saddle, and 6 of those proved to be several hops in a row.", "The remaining notes are on the crystal's structure and ground state.", "The crystal lies 9 meV per atom above another structure of this formula, one built by analogy with a form of Nd₂Ti₂O₇, in space group P2_1."]}, "run_times": {"this_property": ["The learned potential PET-MAD, relaxations and nudged elastic bands for a vacancy's hops (87 atoms, at least 12 paths, minima and saddles relaxed again with 175 atoms): 26 min on 16 vCPUs (AMD EPYC).", "The learned potential PET-MAD, finite-difference Hessian to precondition DFT's steps, 4 runs (87 atoms): 77 s to 2.6 min each on 4 vCPUs, summing to 9.0 min.", "r²SCAN single point, 8 runs (87 atoms, 1 k-point, charged cell): 21 to 28 s each on 4 vCPUs (AMD EPYC), summing to 3.2 min.", "Together these used 7.7 vCPU-hours."]}}